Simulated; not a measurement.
{"reaction": "Zn(allyl)2 → Zn(allyl) + allyl", "what": "Loss of allyl from bis(allyl)zinc as a radical, in the gas", "ligands": {"allyl": "allyl"}, "about": "Each species is calculated as one uncharged molecule in vacuum, in its lowest form found, whatever its form in a real solid, liquid or vapour. Molecules are chosen to fill series, and some have never been made.", "series": ["Loss of allyl from M(allyl)2 as a radical, in the gas", "Loss of X from ZnX2 as a radical, in the gas", "Loss of allyl from Zn(allyl)Z as a radical, in the gas"], "method": {"program": "The DFT code, in Gaussian basis sets, with all electrons and scalar relativity (X2C).", "structures": "Shapes, conformers and spins were searched with the learned potential OrbMol-v2. The lowest few of each spin were then relaxed in PBE0-D3(BJ), which also gave the harmonic vibrations. That used x2c-TZVPPall on C and H, and the energies' basis on other atoms.", "energies": "Single points on those structures, each with a search for lower electronic states, in x2c-TZVPPall (quadruple zeta from K on) with added diffuse functions, and with no counterpoise correction. Open shells are unrestricted, and so is a singlet where that lowers it. Each species has the spin that is lowest in ωB97M-V, which is the main method. ωB97M(2) is a double hybrid.", "CCSD(T)": "On restricted Hartree–Fock orbitals, in x2c-TZVPPall, plus MP2's change on going to x2c-QZVPPall with added diffuse functions. Hf to Hg instead have cc-pwCVTZ-PP and cc-pwCVQZ-PP, with core potentials. The valence is correlated, with any shells just under it, and the rest is frozen. It isn't extrapolated to a complete basis. Where CCSD(T)'s reference wasn't Hartree–Fock's lowest determinant, both runs of MP2 kept that reference, by maximum overlap. ", "thermal_terms": "An ideal gas at 1 bar, of rigid rotors with PBE0-D3(BJ)'s unscaled harmonic vibrations. The entropy of modes under about 100 cm⁻¹ is damped by Grimme's formula. Only one conformer counts, so entropies and free energies of floppy molecules are rough. All the methods share these terms, and the spin–orbit shift.", "charges_and_bond_orders": "Intrinsic charges and spin populations come from the DFT code's own form of intrinsic atomic orbitals, and bond orders are Wiberg–Mayer indices in similar orbitals.", "spin_orbit_coupling": "Only degenerate radicals' first-order lowering is counted, from their PBE0 orbitals, or for a free atom from the DFT code's built-in PBE atom."}, "check_against_measurements": "This reaction counts as unchecked, as the check had too few cases like it. On 36 measured main-group bond enthalpies (nearly all to H, halogens or alkyls, and none of them to Ga or In), ωB97M-V is off by a mean of 10 kJ/mol (3.1%), and passes the marks that were set beforehand.", "check_of_the_search": "Of 139 random reactions that were searched again, with 2.5 times the effort and other random starts, 0 of 263 species and 2 of 32 saddles came out over 4 kJ/mol lower. The largest fall in a barrier was 41 kJ/mol (13%). The reaction enthalpies moved by a mean of 0.1 kJ/mol (0.04%). That leaves out 1 whose repeat hadn't ended.", "doubts": ["Some of these results are doubtful; see the notes after them."], "products_less_reactants": {"enthalpy_at_298_K_kJ_per_mol": {"ωB97M-V": 230.5, "PBE0-D3(BJ)": 213.6, "r²SCAN-D4": 200.4, "ωB97M(2)": 240.1, "CCSD(T)": 246.5}, "agreement": "The 5 values agree on its sign. They span 46 kJ/mol, or 20% of ωB97M-V's.", "its_parts_kJ_per_mol": {"ωB97M-V electronic energy": 241.4, "spin–orbit shift": 0.0, "PBE0-D3(BJ) zero-point energy": -11.8, "heating to 298 K": 0.9}, "PBE0-D3(BJ)_entropy_at_298_K_J_per_mol_K": 175, "ωB97M-V_Gibbs_energy_at_1_bar_kJ_per_mol": {"298 K": 178, "500 K": 140, "700 K": 102}, "D3(BJ)_dispersion's_part_of_PBE0's_value_kJ_per_mol": 7.1}, "the_broken_bond_in_PBE0-D3(BJ)": {"ligand": "allyl", "binds": "by 1 of its 3 possible donor atoms", "distances_Å": {"Zn–C": [1.949, 2.796, 3.683]}, "sum_of_those_bonds'_orders": 0.56, "relaxed_force_constant_N_per_m": 206, "ligand's_intrinsic_charge_e": -0.59, "ligand's_Bader_charge_e": -0.41, "electronic_energy_to_part_the_unrelaxed_fragments_kJ_per_mol": 291, "their_relaxation_afterwards_kJ_per_mol": {"the rest": -8, "the ligand": -59}}, "ceilings_on_the_rate": {"method": "A rough ceiling, as no path was searched: the equilibrium constant, times the rate at which the two products would rejoin if every collision of hard spheres 5 Å across did so, and at most kT/h. A barrier to rejoining, a change of spin or the need to line up makes the real rate lower, perhaps by powers of ten. It's the forward rate alone, in the high-pressure limit, so a small molecule at a reactor's pressure can be far slower, and a surface far faster. The rates aren't checked against measurements, and an error of 10 kJ/mol changes one 8-fold at 300 °C. The methods share their entropies, whose error can be tenfold too, and isn't in the spread.", "200 °C": {"log10_of_the_rate_per_s": {"ωB97M-V": -6.2, "PBE0-D3(BJ)": -4.3, "r²SCAN-D4": -2.9, "ωB97M(2)": -7.3, "CCSD(T)": -8.0}, "spread_across_methods_in_powers_of_ten": 5.1, "in_ωB97M-V": {"set_by": "the products' parting", "ΔH_kJ_per_mol": 229, "log10_of_the_prefactor_of_exp(−ΔH/RT)_per_s": 19.1}}, "300 °C": {"log10_of_the_rate_per_s": {"ωB97M-V": -1.7, "PBE0-D3(BJ)": -0.2, "r²SCAN-D4": 1.0, "ωB97M(2)": -2.6, "CCSD(T)": -3.2}, "spread_across_methods_in_powers_of_ten": 4.2, "in_ωB97M-V": {"set_by": "the products' parting", "ΔH_kJ_per_mol": 229, "log10_of_the_prefactor_of_exp(−ΔH/RT)_per_s": 19.1}}, "400 °C": {"log10_of_the_rate_per_s": {"ωB97M-V": 1.5, "PBE0-D3(BJ)": 2.8, "r²SCAN-D4": 3.8, "ωB97M(2)": 0.7, "CCSD(T)": 0.2}, "spread_across_methods_in_powers_of_ten": 3.6, "in_ωB97M-V": {"set_by": "the products' parting", "ΔH_kJ_per_mol": 228, "log10_of_the_prefactor_of_exp(−ΔH/RT)_per_s": 19.1}}}, "species": [{"species": "Zn(allyl)2", "name": "bis(allyl)zinc", "formula": "C6H10Zn", "spin": "singlet", "starts_relaxed": {"by the learned potential": 40, "by DFT, until clearly higher": 5}, "in_PBE0-D3(BJ)": {"bonds_to_the_centre": [{"ligand": "allyl", "count": 2, "binds": "by 1 of its 3 possible donor atoms", "distances_Å": {"Zn–C": [1.949, 2.796, 3.683]}, "sum_of_those_bonds'_orders": 0.56, "relaxed_force_constant_N_per_m": 206, "ligand's_intrinsic_charge_e": -0.59}], "angles_degrees": {"allyl–Zn–allyl": [177]}, "centre's_charge_e": {"intrinsic": 1.18, "Bader": 0.82}, "dipole_moment_D": 1.11, "highest_filled_level_eV": -6.1, "orbital_gap_eV": 5.47, "zero_point_energy_kJ_per_mol": 364.9, "entropy_at_298_K_J_per_mol_K": 408, "strongest_harmonic_infrared_bands_[cm⁻¹,km/mol]": [[552, 62], [906, 96], [1049, 41], [1213, 53], [1694, 114]], "atoms_Å": "Zn 0.000 0.000 0.000; C 2.564 -1.900 -1.838; C 2.092 -1.755 -0.601; C 1.886 -0.476 0.117; H 2.878 -1.046 -2.430; H 2.656 -2.877 -2.295; H 1.798 -2.654 -0.063; H 2.160 -0.556 1.172; H 2.472 0.333 -0.326; C -1.907 0.372 -0.144; C -2.634 -0.917 -0.211; C -3.249 -1.531 0.798; H -2.078 0.980 -1.036; H -2.205 0.958 0.730; H -2.631 -1.413 -1.180; H -3.294 -1.090 1.788; H -3.733 -2.490 0.662"}}, {"species": "Zn(allyl)", "name": "(allyl)zinc", "formula": "C3H5Zn", "spin": "doublet", "⟨S²⟩_in_ωB97M-V": 0.765, "starts_relaxed": {"by the learned potential": 32, "by DFT, until clearly higher": 1}, "in_PBE0-D3(BJ)": {"bonds_to_the_centre": [{"ligand": "allyl", "count": 1, "binds": "by 1 of its 3 possible donor atoms", "distances_Å": {"Zn–C": [2.097, 2.928, 3.771]}, "sum_of_those_bonds'_orders": 0.62, "relaxed_force_constant_N_per_m": 59, "ligand's_intrinsic_charge_e": -0.49}], "centre's_charge_e": {"intrinsic": 0.49, "Bader": 0.28}, "centre's_intrinsic_spin_population": 0.48, "dipole_moment_D": 0.52, "highest_filled_level_eV": -5.11, "orbital_gap_eV": 2.66, "zero_point_energy_kJ_per_mol": 179.4, "entropy_at_298_K_J_per_mol_K": 326, "strongest_harmonic_infrared_bands_[cm⁻¹,km/mol]": [[653, 18], [679, 11], [894, 60], [1654, 12], [3246, 10]], "atoms_Å": "Zn 0.000 0.000 0.000; C -0.586 1.996 0.264; C -0.082 2.805 -0.836; C 1.044 3.527 -0.829; H -0.159 2.235 1.239; H -1.670 1.913 0.315; H -0.670 2.789 -1.751; H 1.676 3.582 0.051; H 1.357 4.090 -1.698"}}, {"species": "allyl", "name": "allyl radical", "formula": "C3H5", "smiles": "[CH2]C=C", "spin": "doublet", "⟨S²⟩_in_ωB97M-V": 0.783}], "notes_on_the_results": {"doubts": ["The DFT code warned of allyl in CCSD(T) (reference not lowest), so that method's value is less sure."]}, "run_times": ["search over shapes, conformers and spins, with the learned potential OrbMol-v2, 3 runs (8 to 17 atoms): 21 to 104 s each on 4 vCPUs (AMD EPYC).", "PBE0-D3(BJ) relaxations and vibrations, in the DFT code (17 atoms): 410 s on 8 vCPUs (AMD EPYC).", "single points in four functionals, with PBE0's charges and bond orders, in the DFT code (17 atoms): 107 s on 8 vCPUs (AMD EPYC).", "PBE0-D3(BJ) relaxations and vibrations, in the DFT code, 2 runs (8 to 9 atoms): 36 to 129 s each on 4 vCPUs (AMD EPYC).", "single points in four functionals, with PBE0's charges and bond orders, in the DFT code, 2 runs (8 to 9 atoms): 14 to 92 s each on 4 vCPUs (AMD EPYC).", "CCSD(T) in a triple-zeta basis, and MP2 in a quadruple-zeta one, in the DFT code (17 atoms): 284 s on 16 vCPUs (AMD EPYC).", "CCSD(T) in a triple-zeta basis, and MP2 in a quadruple-zeta one, in the DFT code, 3 runs (8 to 9 atoms): 27 to 205 s each on 8 vCPUs (AMD EPYC).", "PBE0-D3(BJ) single points of the two unrelaxed fragments, in the DFT code (9 atoms): 9 s on 4 vCPUs (AMD EPYC)."]}